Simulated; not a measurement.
{"formula": "RbNa2SbCl6", "space_group": "R3", "property": "spin–orbit splittings at the band edges", "method": {"name": "r²SCAN with spin–orbit coupling", "program": "dft", "known_error": "In our tests on 11 semiconductors with no atom heavier than tellurium, r²SCAN's split-off energies were typically 5% under the measured ones (in Carrier and Wei, arXiv:cond-mat/0403409), while its gaps are usually too narrow, and its spin splittings have had only one test against measurement (Sakano et al., arXiv:1205.3005)."}, "notes": ["The bands, and so the gap, were made self-consistent with spin–orbit coupling, with no atom moved.", "Coordinates of k are in the reciprocal axes of the conventional cell.", "The remaining notes are on the crystal's structure and ground state.", "The gap of a halide in r²SCAN+rVV10 is typically 25 to 35% too narrow, by our tests.", "With spin–orbit coupling a gap in r²SCAN+rVV10 is usually too narrow, so it needn't be nearer the real one than the gap without."], "structure": {"cell": {"a": 7.173, "c": 18.976}, "sites": [["Rb", "3a", 0, 0, 0], ["Na", "3a", 0, 0, 0.2056], ["Na", "3a", 0, 0, 0.7286], ["Sb", "3a", 0, 0, 0.5305], ["Cl", "9b", -0.0032, 0.325, 0.1278], ["Cl", "9b", 0.1028, 0.7429, 0.2855]], "relaxed_in": "r²SCAN+rVV10", "starting_structure": "a calculated one from the Alexandria database"}, "values": {"r²SCAN_gap_without_the_coupling_eV": 3.92, "r²SCAN_gap_with_the_coupling_eV": 3.71, "valence_top_at": "near k = (0.36, −0.28, 0.06)", "conduction_bottom_at": "near k = (0.06, 0, 1.47)", "valence_spin_splitting_meV": 11, "conduction_spin_splitting_meV": 22, "conduction_spin_splitting_coefficient_α_eV_Å": 0.2}, "ground_state": {"method": "r²SCAN+rVV10", "program": "dft", "energy_above_hull_meV_per_atom": 42, "magnetic_order": "none"}, "notes_on_the_results": {"notes": ["Without the coupling, the conduction edge at the zone-boundary point k = (0, 0, 1.5) has three levels within 368 meV. With it, the second pair of levels there lies 538 meV higher than the first, and the third 754 meV higher. The closest fit to one threefold level has a split-off energy of 558 meV. That doesn't count as a value, since levels so far apart may be unrelated, and fit by chance.", "Without the coupling, the valence edge isn't a threefold level that lies clear of the other bands, so it gets no split-off energy.", "Spins at the valence edge: the band's two branches lie 11 meV apart. The edge is a valley away from the k-points at which time reversal makes them meet, so it has no linear coefficient.", "Spins at the conduction edge: the band's two branches lie 22 meV apart. The edge lies 0.057 Å⁻¹ from the zone-boundary point k = (0, 0, 1.5), where time reversal makes them meet, and 4.7 meV lower than the band there. Near that point they part by 2αk, with a linear coefficient α of 0.20 eV Å across [0 0 1] and 0.07 along it. The spins point towards the point or away from it, in a radial pattern, one way where k lies along [0 0 1] and the other way where it lies across that. Their component along any one axis makes up at most 49% of their squared length, with each direction of k weighted by its splitting squared. Rashba's pattern makes up 2% of the spins' squared length, with the same weights."]}, "run_times": {"this_property": ["r²SCAN single point, 2 runs (10 atoms): 13 s (50 k-points) and 27 s (162 k-points) on 4 vCPUs (Intel Xeon).", "r²SCAN single point with band energies, 2 runs (10 atoms, 50 k-points): 17 s (bands at 41 k-points) and 19 s (bands at 18 k-points) on 4 vCPUs (Intel Xeon).", "r²SCAN+SOC single point with band energies (10 atoms, 50 k-points, with a search for the band edges over many further k-points): 23 s on 16 vCPUs (Intel Xeon).", "Together these used 11 vCPU-minutes."]}}